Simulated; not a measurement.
{"formula": "AmSe", "space_group": "Fm-3m", "property": "band gap", "method": {"name": "HSE06, without phonons or spin–orbit coupling", "program": "dft"}, "notes": ["HSE06 exaggerates a metal's splitting of the spins, and can make a half-metal of one that really has no such gap, or no moments.", "The calculation keeps the crystal's symmetry, so it could miss a gap that needs orbitals or charges to order, or atoms to pair.", "The remaining notes are on the crystal's structure and ground state.", "Nearly all the compounds of Am from which the hull is built are copies of like elements' compounds, so a missing competing phase is likelier than usual.", "A partly filled 5f shell has several states in r²SCAN, and a calculation can end in one that is up to 0.1 eV per atom above the lowest, with another gap and another ranking of the magnetic orders. In our tests, r²SCAN's volumes for metals with moments on americium ran from 4 to 15% too large. In our tests against measurement, r²SCAN bound trivalent americium too weakly, by about 0.8 eV for each Am atom, and tetravalent by 0.4. So it can make americium divalent where it really isn't.", "The ground state's moments on americium are the spins alone, without the orbital moments that spin–orbit coupling brings. In trivalent americium, the usual kind, the orbital moment cancels the spin, so americium may really have no moment.", "DFT can miss strong correlation in the 5f bands of americium, so the real states at the Fermi level may be quite different.", "r²SCAN+rVV10 can give a metal moments that are too large, or that the real one lacks, and can choose the wrong order."], "caution": "Some of these results are doubtful; see the notes after them.", "structure": {"cell": {"a": 5.998}, "sites": [["Am", "4a", 0, 0, 0], ["Se", "4b", 0.5, 0.5, 0.5]], "relaxed_in": "r²SCAN+rVV10", "starting_structure": "a guess, made by putting other elements into another crystal's structure, with its cell estimated from like compounds, by learned potentials and a fit to DFT's volumes"}, "values": {"band_gap_eV": 0.0, "gap_of_one_spin_eV": 3.01}, "ground_state": {"method": "r²SCAN+rVV10", "program": "dft", "energy_above_hull_meV_per_atom": 0, "band_gap_eV": 0.0, "band_gap_with_spin_orbit_eV": 0.0, "magnetic_order": "ferromagnetic"}, "notes_on_the_results": {"notes": ["The valence and conduction bands overlap, by at least 0.60 eV.", "It is a half-metal in HSE06: the minority spin has a gap of 3.01 eV, with the Fermi level about 2.6 eV above the gap's lower edge.", "In r²SCAN+rVV10 it isn't a half-metal.", "The remaining notes are on the crystal's structure and ground state.", "Spin–orbit coupling takes the ground state's density of states at the Fermi level from 0.28 to 0.38 per eV per atom."], "on_the_method": {"known_error": "In our tests HSE06 and r²SCAN disagreed on which magnets are half-metals, as on Co₂MnSi and Co₂FeSi, and we have no test of one spin's gap against measurement."}}, "run_times": {"this_property": ["HSE06 single point with band energies, 2 runs (2 atoms, 7×7×7 k-mesh, bands at 3 k-points, spin-polarised): 31 to 37 s each on 16 vCPUs (Intel Xeon).", "PBEsol+U single point, 3 runs (2 atoms, 4×4×4 k-mesh, spin-polarised): 2 to 3 s each on 4 vCPUs (Intel Xeon), summing to 8 s.", "PBEsol+U search for the lowest filling of the orbitals (2 atoms, 4×4×4 k-mesh, spin-polarised, light settings): 2 s on 4 vCPUs (Intel Xeon).", "Together these used 19 vCPU-minutes."]}}